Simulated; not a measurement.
{"formula": "CsSb2F7", "space_group": "C2/c", "property": "Seebeck coefficient against doping and temperature", "of": {"carriers": "electrons"}, "method": {"name": "Boltzmann equation at a constant relaxation time, on HSE06's bands with spin–orbit coupling, as our own script fitted them to its levels and r²SCAN's", "program": "The DFT code and BoltzTraP2 26.3.1", "known_error": "In our only tests with gaps over 1 eV in r²SCAN, on three oxides and TiCoSb, whose gaps reach 2.2 eV, it fell short of all 14 measured coefficients, typically by a third. Our checks add no k-points between the lines that a note describes, so a value can occasionally be off by several times what they show, above all where many bands cross near an edge, as in a supercell."}, "notes": ["Each mass is that of one parabolic band with as many electrons and the same conductivity or Seebeck coefficient.", "While one sign of carrier conducts, the coefficient depends on how the relaxation time changes with energy, and not on its length. The second set of values has scattering in proportion to the density of states, which in doped crystals missed measurements by more, nearly always falling short, and sometimes had the wrong sign.", "The highest power factor is sought among the dopings of 10¹⁷ to 10²¹ per cm³ that give the coefficient the carriers' own sign, and leave the Fermi level within 0.5 eV of the gap.", "Doping only moves the Fermi level in the static crystal's bands, which is crude at 10²¹ per cm³. Phonon drag and polarons are left out, and whether the crystal can be so doped or so heated isn't calculated.", "The remaining notes are on the crystal's structure and ground state.", "The gap of a halide in r²SCAN is typically 25 to 35% too narrow, by our tests."], "caution": "Some of these results are doubtful; see the notes after them.", "values": {"net_doping_per_cm3": [1e+18, 1e+19, 1e+20, 1e+21], "seebeck_coefficient_microvolt_per_K": {"300 K": [-568, -370, -183, -38], "600 K": [-644, -446, -250, -74], "900 K": [-684, -486, -289, -102]}, "seebeck_coefficient_with_scattering_by_density_of_states_microvolt_per_K": {"300 K": [-520, -324, -149, -29], "600 K": [-614, -416, -224, -51], "900 K": [-656, -458, -261, -70]}, "seebeck_coefficient_by_axis_microvolt_per_K": {"best conducting": {"300 K": [-572, -375, -186, -35], "600 K": [-646, -447, -251, -68], "900 K": [-682, -484, -286, -97]}, "second": {"300 K": [-575, -378, -190, -43], "600 K": [-652, -454, -258, -82], "900 K": [-693, -495, -297, -110]}, "third": {"300 K": [-507, -308, -112, 25], "600 K": [-562, -364, -164, 15], "900 K": [-598, -399, -200, -18]}}, "conductivity_over_relaxation_time_1e18_per_ohm_m_s": {"300 K": [0.017, 0.17, 1.6, 13], "600 K": [0.015, 0.15, 1.5, 13], "900 K": [0.014, 0.14, 1.4, 12]}, "conductivity_over_relaxation_time_by_axis_1e18_per_ohm_m_s": {"best conducting": {"300 K": [0.025, 0.25, 2.4, 20], "600 K": [0.023, 0.23, 2.3, 19], "900 K": [0.021, 0.21, 2.0, 17]}, "second": {"300 K": [0.021, 0.21, 2.0, 19], "600 K": [0.02, 0.2, 2.0, 18], "900 K": [0.019, 0.19, 1.9, 17]}, "third": {"300 K": [0.0046, 0.044, 0.34, 0.46], "600 K": [0.0023, 0.023, 0.19, 0.46], "900 K": [0.0014, 0.014, 0.12, 0.43]}}, "fermi_level_above_the_conduction_band_bottom_eV": {"300 K": [-0.11, -0.04, 0.03, 0.2], "600 K": [-0.27, -0.15, -0.02, 0.2], "900 K": [-0.45, -0.27, -0.08, 0.17]}, "conductivity_mass_in_electron_masses": {"300 K": [1.7, 1.7, 1.8, 2.1], "600 K": [1.9, 1.9, 1.9, 2.2], "900 K": [2.1, 2.1, 2.1, 2.4]}, "seebeck_mass_in_electron_masses": {"300 K": [1.8, 1.8, 1.8, 1.3], "600 K": [1.6, 1.6, 1.6, 1.3], "900 K": [1.5, 1.5, 1.4, 1.2]}, "highest_power_factor_over_relaxation_time_1e10_W_per_m_K2_s": {"300 K": 5.5, "600 K": 11, "900 K": 15}, "doping_at_that_power_factor_per_cm3": {"300 K": 2e+20, "600 K": 3e+20, "900 K": 4e+20}, "seebeck_coefficient_at_that_power_factor_microvolt_per_K": {"300 K": -151, "600 K": -168, "900 K": -173}, "gap_of_these_bands_eV": 5.62}, "structure": {"cell": {"a": 19.306, "b": 6.877, "c": 5.516, "beta": 90.44}, "sites": [["Cs", "4c", 0.25, 0.25, 0], ["Sb", "8f", 0.0814, 0.2324, 0.5332], ["F", "4e", 0, 0.9203, 0.25], ["F", "8f", 0.0814, 0.3799, 0.8369], ["F", "8f", 0.1316, 0.0198, 0.6961], ["F", "8f", 0.1777, 0.3317, 0.4955]], "relaxed_in": "r²SCAN", "starting_structure": "a measured one from the Crystallography Open Database"}, "ground_state": {"method": "r²SCAN", "program": "dft", "energy_above_hull_meV_per_atom": 0, "magnetic_order": "none"}, "notes_on_the_results": {"notes": ["The bands are r²SCAN's, corrected by a fit to HSE06's own levels at 36 k-points. Near the edges the fit misses a point that is left out of it by about 1 meV, on average.", "The bands have a gap of 5.62 eV, against a gap of 4.81 eV in r²SCAN with spin–orbit coupling.", "Within 0.3 eV of their bottom, the conduction bands have minima at Γ (one valley).", "The sums count the calculated bands' states within 1.2 eV of the band edges, with BoltzTraP2's limit on the Fermi function's argument (fd._FD_XMAX) set to 60. For the second set, our script finds the mean squared velocity at each energy in bins of 0.005 meV, on up to eight randomly shifted k-meshes.", "BoltzTraP2 interpolated the bands from 466 k-points that symmetry leaves distinct, and misses further points near the edges by about 1 meV. The crystal's lattice planes lie up to 9.7 Å apart, so each k-point near a band edge was put on a line of 16 across the zone, at right angles to those planes. As a check, the sums were repeated with lines of half as many, and with a Fourier series that is smoother from one line to the next, each time with other random shifts. That changes the given tables of Seebeck coefficients and conductivities by 3% or less, with a coefficient's size taken as at least 86 μV/K and at most 500.", "The values without an axis are for grains of all orientations side by side. In so low a symmetry the axes are the conductivity's principal ones, which are found anew at each doping and temperature. It can conduct under 5% as well along the third as it does at best, so the coefficient there is of little use."]}, "run_times": {"this_property": ["r²SCAN+SOC single point with band energies, 3 runs (20 atoms, 24 k-points): from 18 s (bands at 6 k-points) to 44 s (bands at 77 k-points) on 16 vCPUs (AMD EPYC), summing to 94 s.", "Gaussian-process model of a hybrid's correction to the bands, 3 runs: 1 s each on 4 vCPUs (AMD EPYC), summing to 3 s.", "HSE06+SOC single point with band energies, 4 runs (20 atoms, 15 k-points, light settings): from 71 s (bands at 6 k-points) to 1.9 min (bands at 9 k-points) on 32 vCPUs (Intel Xeon), summing to 6.6 min.", "r²SCAN+SOC single point with band energies, 5 runs (20 atoms, 24 k-points, bands at 76 k-points): 42 s to 1.9 min each on 16 vCPUs (Intel Xeon), summing to 7.1 min.", "BoltzTraP2, band interpolation and Boltzmann transport, 3 runs (20 atoms, 8 bands): from 9 s (238 irreducible k-points) to 12 s (466 irreducible k-points) on 4 vCPUs (AMD EPYC), summing to 32 s.", "BoltzTraP2, band interpolation and search for valleys (20 atoms, 8 bands, 92 irreducible k-points): 2 s on 4 vCPUs (AMD EPYC).", "Together these used 5.9 vCPU-hours."]}}